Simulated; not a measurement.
{"formula": "Pb2Nb2O3(SeO3)4", "space_group": "C2/c", "property": "relaxed structure and ground state", "method": {"name": "HSEsol", "program": "dft", "in_general": "The crystal is relaxed with density functional theory in a plane-wave PAW code, using HSEsol, a hybrid of PBEsol with a quarter of exact exchange at short range, with spin. DFT starts from a learned potential's guess (PET-MAD or PET-OMat) where that lies near the starting structure, and from the starting structure too where the guess goes far. A few collinear magnetic orders are tried wherever a moment survives, and the relaxation keeps the starting symmetry unless such an order lowers it. All this is at 0 K, for perfectly ordered crystals, without zero-point energy, spin–orbit coupling, a Hubbard U or long-range dispersion forces. Here r²SCAN relaxes each crystal first and searches its magnetic orders. HSEsol then relaxes it again on a coarser k-mesh, and its energy is corrected to the usual mesh by the change that r²SCAN shows between the two. In HSE06, where we tested it, that leaves an error of about 2 meV per atom in an insulator, and up to 20 in a metal. Where both functionals give a crystal no moments and a gap of over 0.15 eV, and r²SCAN shows that the coarser mesh displaces its structure, that is corrected in the same way.", "caveats": ["Spin–orbit coupling, which is left out, may narrow this gap. In our tests on 186 insulators with lead, pooled over methods from PBE and r²SCAN to hybrids and G₀W₀, it took 0.3 eV off the gap in the median, and up to 1.4.", "HSEsol keeps HSE06's screening length, which HSE06's authors chose partly by its agreement with 13 solids' measured band gaps, and this crystal may have been among them."]}, "values": {"volume_Å3_per_atom": 15.3, "density_g_per_cm3": 5.45, "formation_energy_eV_per_atom": -1.524, "band_gap_eV": 3.85, "least_direct_gap_eV": 3.88, "magnetic_order": "none"}, "structure": {"cell": {"a": 26.463, "b": 7.001, "c": 7.62, "beta": 94.34}, "sites": [["Pb", "8f", 0.2038, 0.1108, 0.3125], ["Nb", "8f", 0.0711, 0.4929, 0.2397], ["Se", "8f", 0.0799, 0.0756, 0.5142], ["Se", "8f", 0.1887, 0.3904, 0.9403], ["O", "4e", 0, 0.4987, 0.25], ["O", "8f", 0.0746, 0.2282, 0.688], ["O", "8f", 0.0756, 0.2255, 0.3371], ["O", "8f", 0.0756, 0.4267, 0.0154], ["O", "8f", 0.1408, 0.0234, 0.53], ["O", "8f", 0.1483, 0.4997, 0.2875], ["O", "8f", 0.2174, 0.2338, 0.816], ["O", "8f", 0.2333, 0.4366, 0.453]], "relaxed_in": "HSEsol", "starting_structure": "a measured one from the Crystallography Open Database", "before_relaxation": {"space_group": "C2/c", "cell": {"a": 26.493, "b": 7.001, "c": 7.686, "beta": 94.5}, "sites": [["Pb", "8f", 0.2024, 0.1119, 0.3125], ["Nb", "8f", 0.071, 0.4913, 0.2371], ["Se", "8f", 0.0787, 0.0733, 0.5139], ["Se", "8f", 0.1888, 0.391, 0.938], ["O", "4e", 0, 0.4969, 0.25], ["O", "8f", 0.074, 0.2281, 0.6875], ["O", "8f", 0.0751, 0.2215, 0.3364], ["O", "8f", 0.0747, 0.4265, 0.0152], ["O", "8f", 0.1396, 0.0171, 0.532], ["O", "8f", 0.1481, 0.4935, 0.2856], ["O", "8f", 0.2171, 0.2339, 0.8131], ["O", "8f", 0.2345, 0.4374, 0.4517]]}}, "measured": ["Measured at an unlisted temperature: a = 26.493 Å, b = 7.001 Å, c = 7.686 Å and β = 94.50° (Li et al., Inorganic Chemistry, 2010; COD 4315915). The relaxed volume is 0.9% smaller. In the measured cell, the relaxed fractional coordinates put every atom within 0.06 Å of its measured place."], "notes_on_the_results": {"notes": ["Relaxed Pb₂Nb₂O₃(SeO₃)₄: space group C2/c, 46 atoms in the primitive cell, 15.30 Å³ per atom, 5.45 g/cm³", "Neighbours: Pb has 7 O at 2.37 to 2.98 Å [1 more O at 3.09 Å]. Nb has 6 O at 1.78 to 2.17 Å [NbO₆ octahedron, uneven bonds, angles 81 to 101°]. Se1 and Se2 have 3 O at 1.65 to 1.72 Å [SeO₃ trigonal pyramid]. O1 has 2 Nb at 1.89 Å (178° apart). O2, O3 and O6 have 1 Se at 1.70 to 1.72 Å and 1 Nb at 2.00 to 2.05 Å (Se–O–Nb 134 to 149°). O4 has 2 Nb at 1.78 and 2.17 Å (149° apart). O5 and O7 have 1 Se at 1.65 to 1.67 Å and 2 Pb at 2.44 to 2.78 Å. O8 has 1 Se at 1.69 Å and 3 Pb (1 at 2.37, 1 at 2.61 and 1 at 2.98 Å). The shortest Nb–Nb distance is 3.78 Å.", "Formation energy: −1.524 eV per atom, from fcc Pb (space group Fm-3m), bcc Nb (space group Im-3m), trigonal Se (space group P3_121) and O₂ molecules.", "Magnetism: no moments.", "r²SCAN had relaxed the crystal to 15.74 Å³ per atom.", "Band gap (HSEsol): 3.85 eV, indirect, from a point near k = (0.33, 0.39, −0.19) to a point near k = (0, 0.2, 0). At their nearest, the two edges' k-points lie 0.24 Å⁻¹ apart. The least direct gap is 3.88 eV, at a point near k = (0.16, 0.35, −0.16). Spin–orbit coupling, which is left out, may narrow this gap. In our tests on 186 insulators with lead, pooled over methods from PBE and r²SCAN to hybrids and G₀W₀, it took 0.3 eV off the gap in the median, and up to 1.4. On this structure r²SCAN's gap is 3.08 eV, and its least direct gap is 3.12 eV. Here k is in the reciprocal axes of the conventional cell."]}, "run_times": {"this_calculation": ["The learned potential PET-MAD, first guess at the structure, which DFT may not use (46 atoms): 17 s on 4 vCPUs (AMD EPYC).", "r²SCAN single point, 3 runs (46 atoms): from 16 s to 47 s (both of those: 64 k-points) on 16 vCPUs, summing to 92 s.", "r²SCAN single point (46 atoms, 6 k-points): 12 s on 4 vCPUs (AMD EPYC).", "r²SCAN relaxation (46 atoms, 15 k-points, 7 steps): 36 s on 16 vCPUs (AMD EPYC).", "HSEsol relaxation (46 atoms, 6 k-points, 8 steps): 41 min on 16 vCPUs (Intel Xeon).", "r²SCAN single point with band energies, 3 runs (46 atoms, 15 k-points): from 31 s (bands at 33 k-points) to 55 s (bands at 46 k-points) on 16 vCPUs, summing to 2.0 min.", "HSEsol single point with band energies (46 atoms, 9 k-points, bands at 3 k-points): 8.2 min on 16 vCPUs (Intel Xeon).", "Together these used 14 vCPU-hours."]}}